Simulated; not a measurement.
{"formula": "InBF4", "space_group": "Pmn2_1", "property": "Seebeck coefficient against doping and temperature", "of": {"carriers": "holes"}, "method": {"name": "Boltzmann equation at a constant relaxation time, on HSE06's bands with spin–orbit coupling, as our own script fitted them to its levels and r²SCAN's", "program": "The DFT code and BoltzTraP2 26.3.1", "known_error": "In our only tests with gaps over 1 eV in r²SCAN, on three oxides and TiCoSb, whose gaps reach 2.2 eV, it fell short of all 14 measured coefficients, typically by a third."}, "notes": ["BoltzTraP2 interpolated the bands from 326 k-points that symmetry leaves distinct, and misses further points near the edges by about 2 meV.", "Each mass is that of one parabolic band with as many holes and the same conductivity or Seebeck coefficient.", "The values without an axis are for grains of all orientations side by side.", "While one sign of carrier conducts, the coefficient depends on how the relaxation time changes with energy, and not on its length. The second set of values has scattering in proportion to the density of states, which in doped crystals missed measurements by more, nearly always falling short, and sometimes had the wrong sign.", "Doping only moves the Fermi level in the static crystal's bands, which is crude at 10²¹ per cm³. Phonon drag and polarons are left out, and whether the crystal can be so doped or so heated isn't calculated.", "The remaining notes are on the crystal's structure and ground state.", "The gap of a halide in r²SCAN is typically 25 to 35% too narrow, by our tests."], "caution": "Some of these results are doubtful; see the notes after them.", "structure": {"cell": {"a": 7.422, "b": 4.93, "c": 5.549}, "sites": [["In", "2a", 0, 0.2851, 0], ["B", "2a", 0, 0.7568, 0.5025], ["F", "2a", 0, 0.4744, 0.5361], ["F", "2a", 0, 0.8783, 0.7328], ["F", "4b", 0.1533, 0.8361, 0.3737]], "relaxed_in": "r²SCAN", "starting_structure": "a calculated one from the Alexandria database"}, "values": {"net_doping_per_cm3": [1e+18, 1e+19, 1e+20, 1e+21], "seebeck_coefficient_microvolt_per_K": {"300 K": [761, 563, 364, 169], "600 K": [819, 620, 422, 224], "900 K": [844, 646, 447, 248]}, "seebeck_coefficient_with_scattering_by_density_of_states_microvolt_per_K": {"300 K": [738, 540, 342, 147], "600 K": [813, 615, 417, 223], "900 K": [866, 668, 470, 276]}, "seebeck_coefficient_by_axis_microvolt_per_K": {"a": {"300 K": [750, 551, 353, 155], "600 K": [802, 603, 405, 206], "900 K": [830, 632, 433, 234]}, "b": {"300 K": [827, 629, 431, 242], "600 K": [899, 701, 502, 302], "900 K": [910, 711, 512, 310]}, "c": {"300 K": [765, 566, 368, 173], "600 K": [819, 620, 422, 223], "900 K": [841, 642, 444, 244]}}, "conductivity_over_relaxation_time_1e18_per_ohm_m_s": {"300 K": [0.0099, 0.099, 0.99, 9.5], "600 K": [0.0083, 0.083, 0.83, 8.0], "900 K": [0.0072, 0.072, 0.72, 7.0]}, "conductivity_over_relaxation_time_by_axis_1e18_per_ohm_m_s": {"a": {"300 K": [0.012, 0.12, 1.2, 11], "600 K": [0.0087, 0.087, 0.86, 8.1], "900 K": [0.007, 0.07, 0.69, 6.6]}, "b": {"300 K": [0.0011, 0.011, 0.11, 1.3], "600 K": [0.0018, 0.018, 0.18, 1.9], "900 K": [0.0022, 0.022, 0.22, 2.3]}, "c": {"300 K": [0.017, 0.17, 1.7, 17], "600 K": [0.015, 0.15, 1.5, 14], "900 K": [0.013, 0.13, 1.2, 12]}}, "fermi_level_below_the_valence_band_top_eV": {"300 K": [-0.17, -0.11, -0.05, 0.02], "600 K": [-0.39, -0.27, -0.15, -0.03], "900 K": [-0.63, -0.45, -0.27, -0.08]}, "conductivity_mass_in_electron_masses": {"300 K": [2.8, 2.8, 2.9, 3.0], "600 K": [3.4, 3.4, 3.4, 3.5], "900 K": [3.9, 3.9, 3.9, 4.0]}, "seebeck_mass_in_electron_masses": {"300 K": [7.9, 7.9, 7.9, 7.3], "600 K": [6.2, 6.2, 6.2, 5.9], "900 K": [5.0, 5.0, 5.0, 4.8]}, "highest_power_factor_over_relaxation_time_1e10_W_per_m_K2_s": {"300 K": 27, "600 K": 40, "900 K": 43}, "doping_at_that_power_factor_per_cm3": {"300 K": 1e+21, "600 K": 1e+21, "900 K": 1e+21}, "seebeck_coefficient_at_that_power_factor_microvolt_per_K": {"300 K": 172, "600 K": 224, "900 K": 248}, "gap_of_these_bands_eV": 5.32}, "ground_state": {"method": "r²SCAN", "program": "dft", "energy_above_hull_meV_per_atom": 16, "magnetic_order": "none"}, "notes_on_the_results": {"notes": ["The bands are r²SCAN's, corrected by a fit to HSE06's own levels at 46 k-points. Near the edges the fit misses a point that is left out of it by about 1 meV, on average.", "The bands have a gap of 5.32 eV, against a gap of 4.63 eV in r²SCAN with spin–orbit coupling.", "Within 0.3 eV of their top, the valence bands have maxima at the zone-boundary point k = (0.5, 0.5, 0.5) (one valley) and at the zone-boundary point k = (0.5, 0, 0.5) (one valley). Here k is in the reciprocal axes of the conventional cell. Valleys with a barrier of under 15 meV between them count as one.", "The highest power factor is sought among the dopings of 10¹⁷ to 10²¹ per cm³ that give the coefficient the carriers' own sign, and leave the Fermi level within 0.5 eV of the gap. At 600 and 900 K it is still rising at one of those limits.", "The remaining notes are on the crystal's structure and ground state.", "The crystal's relaxation moved far from the starting structure.", "The crystal lies 16 meV per atom above another structure of this formula, a measured one (COD 1511123) in space group Pnma."]}, "run_times": {"this_property": ["r²SCAN+SOC single point with band energies, 7 runs (12 atoms, 54 k-points): from 7 s (bands at 10 k-points) to 34 s (bands at 107 k-points) on 16 vCPUs, summing to 2.2 min.", "Gaussian-process model of a hybrid's correction to the bands, 3 runs: 2 to 3 s each on 4 vCPUs (Intel Xeon), summing to 8 s.", "HSE06+SOC single point with band energies, 2 runs (12 atoms, 24 k-points, light settings): 60 s (bands at 20 k-points) and 2.9 min (bands at 16 k-points) on 16 vCPUs.", "BoltzTraP2, band interpolation and Boltzmann transport (12 atoms, 12 bands, 326 irreducible k-points): 7 s on 4 vCPUs (Intel Xeon).", "BoltzTraP2, band interpolation and search for valleys (12 atoms, 12 bands, 326 irreducible k-points): 6 s on 4 vCPUs (Intel Xeon).", "Together these used 98 vCPU-minutes."]}}